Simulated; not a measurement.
{"formula": "SbSBr", "space_group": "Pnma", "property": "Bader charges", "method": {"name": "r²SCAN+rVV10, with Bader's analysis of the density", "program": "our DFT code", "known_error": "In our tests on over 100 crystals, our DFT code's and VASP's mean charges of an element differed by 0.01 e in the median, and by about 0.3 e at most, in perchlorates, where our DFT code's match a calculation with all the electrons."}, "notes": ["A Bader charge is not an oxidation state: in a salt it's usually smaller, and in an alloy it also counts how the atoms share the space.", "Our own script averages the atoms' charges, and gives any maximum of the density on a bond between two like atoms of a non-metal or metalloid to those atoms.", "The values leave out spin–orbit coupling.", "The remaining notes are on the crystal's structure and ground state.", "The gap in r²SCAN+rVV10 is typically 20 to 30% too narrow, by our tests."], "structure": {"cell": {"a": 8.332, "b": 3.948, "c": 9.774}, "sites": [["Sb", "4c", 0.1199, 0.25, 0.1331], ["S", "4c", 0.339, 0.25, 0.4531], ["Br", "4c", 0.013, 0.25, 0.6762]], "relaxed_in": "r²SCAN+rVV10", "starting_structure": "a calculated one from the Materials Project"}, "values": {"mean_charges_e": {"Sb": 1.34, "S": -0.8, "Br": -0.54}, "mean_basin_volumes_Å3": {"Sb": 21.7, "S": 25.5, "Br": 33.2}}, "ground_state": {"method": "r²SCAN+rVV10", "program": "our DFT code", "energy_above_hull_meV_per_atom": 0, "magnetic_order": "none"}, "notes_on_the_results": {"notes": ["The remaining notes are on the crystal's structure and ground state.", "The crystal's relaxation began in space group Pna2_1 with 12 atoms in the primitive cell, and ended within 0.03 Å of the higher symmetry of space group Pnma."]}, "run_times": {"this_property": ["Our DFT code, r²SCAN+rVV10 single point with Bader charges (12 atoms, 126 k-points): 31 s on 4 vCPUs (AMD EPYC)."]}}